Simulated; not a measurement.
{"formula": "K2Ca3Si3O10", "space_group": "C2/c", "property": "lattice thermal conductivity", "of": {"temperature_K": 300}, "method": {"name": "the phonons' Boltzmann equation with three-phonon, four-phonon and isotope scattering, and wave-like tunnelling between branches, on forces from r²SCAN", "program": "The DFT code, phono3py 4.13 and FourPhonon 1.3, with our own scripts for the force constants", "known_error": "In our test of r²SCAN near 300 K on 44 crystals that are bonded in three dimensions, it lay typically 13% above single crystals' measured values and 50% above polycrystals', and one in ten was off by a factor of 2."}, "notes": ["The crystal is taken as perfectly ordered, and any mixing of its elements on one kind of site, as in a solid solution, would usually lower the conductivity, and greatly if their masses differ widely.", "The conductivity is a mean over directions, for the perfect lattice as it is at 0 K, whether or not that survives to this temperature.", "The force constants were fitted to the forces in 70 randomly displaced supercells, with Born charges found by perturbation theory with r²SCAN.", "The strongest bonds set the cubic forces' share, which says little of a loosely held atom.", "The carriers' medians are weighted by the heat that each mode carries, and that of the free path needn't be the product of the other two. These medians follow whichever modes still carry the heat, so more scattering can raise them.", "Branches are counted from the lowest at each wavevector.", "The phonons' mesh has 90 wavevectors, and a listed mode's share of the heat is that of all its equivalent wavevectors together. The modes nearest Γ also stand for the longer waves that the mesh misses, so their shares, and those of the lowest frequencies, depend on the mesh. The four-phonon rates are sampled at random, so the lifetime and share of a mode that is scattered mostly that way can be far off.", "Tunnelling between branches is in the conductivity, and is left out of the shares of the heat and of the medians.", "An element's sites are numbered in the order in which the structure lists them.", "Wavevectors q are in the reciprocal axes of the conventional cell.", "The remaining notes are on the crystal's structure and ground state.", "The gap in r²SCAN is typically 20 to 30% too narrow, by our tests."], "structure": {"cell": {"a": 10.35, "b": 10.584, "c": 9.818, "beta": 118.19}, "sites": [["K", "8f", 0.1462, 0.124, 0.0111], ["Ca", "4e", 0, 0.1309, 0.25], ["Ca", "8f", 0.1077, 0.3812, 0.4842], ["Si", "4e", 0, 0.6596, 0.25], ["Si", "8f", 0.2168, 0.1366, 0.7094], ["O", "8f", 0.0586, 0.4157, 0.9088], ["O", "8f", 0.1169, 0.3141, 0.2237], ["O", "8f", 0.1312, 0.2461, 0.7601], ["O", "8f", 0.1431, 0.1437, 0.52], ["O", "8f", 0.1893, 0.0022, 0.7697]], "relaxed_in": "r²SCAN", "starting_structure": "a calculated one from the Materials Project"}, "values": {"conductivity_W_per_m_K": 1.5, "conductivity_by_axis_W_per_m_K": {"a": 1.8, "b": 1.3, "c": 1.6}, "principal_conductivities_W_per_m_K": [1.3, 1.4, 1.8], "isotopically_pure_conductivity_W_per_m_K": 1.5, "conductivity_in_100_nm_grains_W_per_m_K": 1.4, "conductivity_by_axis_within_one_100_nm_grain_W_per_m_K": {"a": 1.7, "b": 1.2, "c": 1.4}, "frequency_below_which_heat_is_carried_in_100_nm_grains_cm-1": {"50%": 84, "90%": 451}, "percent_of_heat_by_the_lowest_three_branches_in_100_nm_grains": 50, "lattice_thermal_diffusivity_mm2_per_s": 0.65, "isochoric_heat_capacity_MJ_per_m3_K": 2.28, "heat_carriers": {"median_free_path_nm": 3.8, "median_speed_km_per_s": 2.9, "median_lifetime_ps": 1.4, "percent_of_heat_capacity_that_carries_half_the_heat": 0.93}, "frequency_below_which_heat_is_carried_cm-1": {"50%": 75, "90%": 395}, "percent_of_heat_by_frequency_cm-1": {"0 to 50": 24, "50 to 100": 34, "100 to 150": 12, "150 to 200": 7, "200 to 250": 6, "250 to 300": 5, "300 to 350": 2, "350 to 400": 2, "400 to 450": 1, "450 to 500": 5, "over 500": 4}, "percent_of_heat_by_branch": {"1": 14, "2": 30, "3": 11, "4": 1, "5": 1, "6": 1, "7 to 108": 42}, "modes_that_carry_the_most_heat": [{"branch": 2, "at": "q = (1/3, 0, −1/5)", "equivalent_wavevectors": 2, "frequency_cm-1": 47, "speed_km_per_s": 4.1, "lifetime_ps": 9.4, "percent_of_heat": 7.6}, {"branch": 3, "at": "q = (0, 0, 1/5)", "equivalent_wavevectors": 2, "frequency_cm-1": 53, "speed_km_per_s": 6.7, "lifetime_ps": 4.6, "percent_of_heat": 6.2}, {"branch": 2, "at": "q = (0, 1/3, 0)", "equivalent_wavevectors": 2, "frequency_cm-1": 46, "speed_km_per_s": 3.9, "lifetime_ps": 7.6, "percent_of_heat": 5.6}, {"branch": 2, "at": "q = (0, 1/3, 1/5)", "equivalent_wavevectors": 4, "frequency_cm-1": 51, "speed_km_per_s": 4.0, "lifetime_ps": 3.2, "percent_of_heat": 3.7}, {"branch": 1, "at": "q = (0, 0, 1/5)", "equivalent_wavevectors": 2, "frequency_cm-1": 28, "speed_km_per_s": 3.8, "lifetime_ps": 5.7, "percent_of_heat": 2.4}, {"branch": 3, "at": "q = (0, 1/3, 0)", "equivalent_wavevectors": 2, "frequency_cm-1": 65, "speed_km_per_s": 5.2, "lifetime_ps": 1.7, "percent_of_heat": 2.1}, {"branch": 2, "at": "q = (1/3, 1/3, 0)", "equivalent_wavevectors": 4, "frequency_cm-1": 63, "speed_km_per_s": 3.2, "lifetime_ps": 2.8, "percent_of_heat": 2.1}, {"branch": 2, "at": "q = (1/3, 0, 0)", "equivalent_wavevectors": 2, "frequency_cm-1": 46, "speed_km_per_s": 3.3, "lifetime_ps": 4.2, "percent_of_heat": 1.9}], "heat_capacity_weighted_anharmonic_linewidth_percent_of_frequency": 4.0, "cubic_forces_at_classical_thermal_displacements_percent_of_harmonic": 15, "four_phonon_percent_of_heat_carrying_phonons_scattering": 19, "tunnelling_percent_of_conductivity": 43}, "ground_state": {"method": "r²SCAN", "program": "dft", "energy_above_hull_meV_per_atom": 0, "magnetic_order": "none"}, "notes_on_the_results": {"notes": ["The direction of the lowest principal value lies along b.", "The conductivity would be 17% higher without four-phonon scattering, and unchanged in the relaxation-time approximation.", "Our own correction for the longest sound waves, which phono3py's mesh samples poorly, gives 10% of the conductivity.", "The grains' walls are taken to scatter every phonon. The conductivity in grains includes 0.64 W/(m K) of tunnelling, which was calculated again with the walls' scattering added to the modes' widths. The values by axis within one grain include tunnelling.", "Tunnelling isn't calculated again for the mean values without four-phonon scattering and with one isotope of each element, but is held at 0.64 W/(m K).", "By the fitted force constants, the lowest optical mode at Γ is 82 cm⁻¹, with 44% of its kinetic energy on O (19% on O3 and 16% on O2), 25% on Ca (24% on Ca2), 17% on K and 14% on Si (10% on Si1); and the lowest mode of the waves that double the cell, at q = (0, 0, 1/2), is 59 cm⁻¹, with 39% of its kinetic energy on O (11% on O2 and 11% on O3), 31% on Ca (25% on Ca2), 16% on Si and 14% on K. A mode can be low because its atoms are heavy, so these shares needn't show which atom is held most loosely.", "A separate calculation of its harmonic spectrum, by frozen waves, found no imaginary mode at its own wavevectors."]}, "run_times": {"this_property": ["Drawing of randomly displaced supercells: 4 s on 4 vCPUs (AMD EPYC).", "r²SCAN single point, 74 runs: from 11 s (144 atoms, 2 k-points) to 48 s (180 atoms, 4 k-points) on 16 vCPUs, summing to 27 min.", "r²SCAN DFPT permittivity and Born charges with their ground state (36 atoms, 3×3×3 k-mesh, further k-points of its own for the field's response): 35 s on 16 vCPUs (AMD EPYC).", "phono3py and FourPhonon, phonon Boltzmann transport with three-phonon scattering and randomly sampled four-phonon processes, after a fit of force constants to given forces (36 atoms, 90 three-phonon q-points): 13 min on 16 vCPUs (AMD EPYC).", "Together these used 11 vCPU-hours."]}}